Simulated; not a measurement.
{"formula": "Ca2Mg2PuN4", "space_group": "C2/m", "property": "Bader charges", "method": {"name": "r²SCAN, with Bader's analysis of the density", "program": "our DFT code", "known_error": "In our tests on over 100 crystals, our DFT code's and VASP's mean charges of an element differed by 0.01 e in the median, and by about 0.3 e at most, in perchlorates, where our DFT code's match a calculation with all the electrons."}, "notes": ["Sites are numbered by element in the order of the structure's list, and are given only where an element's atoms differ by 0.05 e or more.", "A Bader charge is not an oxidation state: in a salt it's usually smaller, and in an alloy it also counts how the atoms share the space.", "Our own script averages the atoms' charges, and gives any maximum of the density on a bond between two like atoms of a non-metal or metalloid to those atoms.", "The values leave out spin–orbit coupling.", "The remaining notes are on the crystal's structure and ground state.", "A partly filled 5f shell has several states in r²SCAN, and a calculation can end in one that is up to 0.1 eV per atom above the lowest, with another gap and another ranking of the magnetic orders.", "r²SCAN puts the filled 5f levels of plutonium too high and the empty ones too low, so the real gap may be much wider than r²SCAN's.", "The ground state's two gaps alone don't show whether spin–orbit coupling has inverted the bands.", "With spin–orbit coupling a gap in r²SCAN is usually too narrow, unless the bands are inverted, so it needn't be nearer the real one than the gap without.", "r²SCAN can choose the wrong magnetic order, or give one to a crystal that really has none."], "caution": "The crystal's structure or ground state is in some doubt; see the notes after the results.", "values": {"mean_charges_e": {"Ca": 1.45, "Mg": 1.65, "Pu": 1.98, "N": -2.04}, "charges_of_unlike_sites_e": {"N1": -2.16, "N2": -1.93}, "mean_basin_volumes_Å3": {"Ca": 13.7, "Mg": 5.8, "Pu": 16.6, "N": 20.2}}, "structure": {"cell": {"a": 11.598, "b": 3.483, "c": 8.46, "beta": 127.02}, "sites": [["Ca", "4i", 0.1811, 0, 0.79], ["Mg", "4i", 0.3587, 0, 0.6275], ["Pu", "2a", 0, 0, 0], ["N", "4i", 0.2238, 0, 0.3156], ["N", "4i", 0.4251, 0, 0.1131]], "relaxed_in": "r²SCAN", "starting_structure": "a calculated one from the Alexandria database"}, "ground_state": {"method": "r²SCAN", "program": "our DFT code", "energy_above_hull_meV_per_atom": 29, "magnetic_order": "antiferromagnetic"}, "notes_on_the_results": {"notes": ["The remaining notes are on the crystal's structure and ground state.", "The ground state's moments on plutonium are the spins alone, without the orbital moments that spin–orbit coupling brings. The real moments on plutonium, and their order, may be quite different, or they may vanish."]}, "run_times": {"this_property": ["Our DFT code, r²SCAN single point with Bader charges (18 atoms, 378 k-points, spin-polarised): 1.8 min on 16 vCPUs (Intel Xeon)."]}}